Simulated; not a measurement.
{"formula": "K2GeSi6O15", "space_group": "Cc", "property": "orbital make-up of the electronic states", "method": {"name": "r²SCAN, with Löwdin's projections of the states", "program": "our DFT code", "known_error": "In our tests on 61 crystals, our DFT code and VASP agreed within 0.05 eV on a centre and 1 point on a share nine times in ten, but another choice of orbitals often changes a share by 10 to 60% of itself, and typically moves a centre by 0.1 eV, or by 0.3 for an early metal's d and 0.7 for a metal's p."}, "notes": ["Our DFT code projects the states on free atoms' orbitals, made orthogonal by Löwdin's method, and our own script averages over energy, so counts and shares are approximate.", "A shell's centre is the mean energy of the middle 80% of its filled states, over all its element's atoms, and its marks are the means around their 10% and 90% points. Its count includes its share of the bonds, so a formally empty shell has one too.", "What a shell has below the lowest energy that is counted, as in the 2s bands of N, O and F, is left out, so its count can be short.", "Energies are from the valence-band top, and states are counted down to −12 eV, or −17 for K 3p and Ge 4s. A shell may have gaps between its marks, so its centre is a mean and needn't be a level. Weight in a distant band can pull a mark far out, and the centre too.", "The shares of the highest filled and the lowest empty state are means over any states that are degenerate with them. Those within 0.3 eV can differ, since a flatter band nearby can outweigh that state.", "The remaining notes are on the crystal's structure and ground state.", "The gap in r²SCAN is typically 20 to 30% too narrow, by our tests."], "caution": "Some of these results are doubtful; see the notes after them.", "values": {"filled_shells": {"K 3p": {"electrons_per_atom": 6.0, "centre_eV": -11.22, "lower_mark_eV": -11.3, "upper_mark_eV": -11.1}, "Ge 4s": {"electrons_per_atom": 0.6, "centre_eV": -8.03, "lower_mark_eV": -9.0, "upper_mark_eV": -5.8}, "Ge 4p": {"electrons_per_atom": 1.0, "centre_eV": -4.9, "lower_mark_eV": -6.3, "upper_mark_eV": -2.9}, "Si 3p": {"electrons_per_atom": 0.9, "centre_eV": -4.87, "lower_mark_eV": -7.5, "upper_mark_eV": -2.0}, "O 2p": {"electrons_per_atom": 5.2, "centre_eV": -2.92, "lower_mark_eV": -6.9, "upper_mark_eV": -0.7}}, "shares_within_0.3_eV_of_the_valence_band_top_percent": {"O 2p": 97, "Si 3p": 2, "the rest": 2}, "shares_within_0.3_eV_of_the_conduction_band_bottom_percent": {"Ge 4s": 8, "O 2p": 5, "Si 3p": 2, "the rest": 85}, "shares_of_the_highest_filled_state_percent": {"O 2p": 97, "Si 3p": 1, "the rest": 2}, "shares_of_the_lowest_empty_state_percent": {"Ge 4s": 7, "O 2p": 3, "Si 3p": 1, "the rest": 88}}, "structure": {"cell": {"a": 12.576, "b": 7.165, "c": 14.807, "beta": 106.89}, "sites": [["K", "4a", 0, 0.0579, 0], ["K", "4a", 0.0365, 0.3134, 0.3067], ["Ge", "4a", 0.2912, 0.2487, 0.8813], ["Si", "4a", 0.0575, 0.2253, 0.7313], ["Si", "4a", 0.2225, 0.4915, 0.5391], ["Si", "4a", 0.2253, 0.0372, 0.2142], ["Si", "4a", 0.2659, 0.0753, 0.5196], ["Si", "4a", 0.3296, 0.4126, 0.2494], ["Si", "4a", 0.4901, 0.0439, 0.0367], ["O", "4a", 0.0317, 0.342, 0.6341], ["O", "4a", 0.096, 0.0158, 0.7082], ["O", "4a", 0.0969, 0.4263, 0.025], ["O", "4a", 0.1494, 0.3325, 0.812], ["O", "4a", 0.2024, 0.2757, 0.5003], ["O", "4a", 0.224, 0.0463, 0.9258], ["O", "4a", 0.2347, 0.0292, 0.1066], ["O", "4a", 0.2353, 0.2547, 0.2484], ["O", "4a", 0.2929, 0.3915, 0.9866], ["O", "4a", 0.2909, 0.4755, 0.6501], ["O", "4a", 0.31, 0.1039, 0.7808], ["O", "4a", 0.3582, 0.4499, 0.8373], ["O", "4a", 0.4004, 0.1137, 0.5488], ["O", "4a", 0.439, 0.176, 0.9485], ["O", "4a", 0.4428, 0.2939, 0.2584]], "relaxed_in": "r²SCAN", "starting_structure": "a measured one from the Crystallography Open Database"}, "ground_state": {"method": "r²SCAN", "program": "our DFT code", "energy_above_hull_meV_per_atom": 0, "magnetic_order": "none"}, "notes_on_the_results": {"notes": ["The highest energy at which K 3p holds most of the states is −11.10 eV, and the next band begins 1.95 eV above that.", "The rest of the states lies in shells that aren't named, such as most elements' outer s, or in no orbital, as between the atoms. At the conduction-band bottom it is so large that the named shells are a poor description. Most metals' empty p shells aren't projected on, so their neighbours' counts and shares take in part of that weight."]}, "run_times": {"this_property": ["Our DFT code, r²SCAN single point with density of states (48 atoms, 5×5×5 k-mesh, 10×10×10 k-mesh for the density of states): 18 min on 16 vCPUs (AMD EPYC)."]}}